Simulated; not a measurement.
{"material": "amorphous Zn₆₀Mg₂₁Ga₁₁In₈ oxide", "family": "amorphous oxide semiconductors", "design": {"base": "Zn", "second": "In", "second_percent": 8, "third": "Ga", "third_percent": 11, "fourth": "Mg", "fourth_percent": 21}, "nominal_atomic_percent": {"Ga": 5.25, "In": 3.82, "Mg": 10.02, "O": 52.27, "Zn": 28.64}, "method": "One cell of this glass, which learned potentials quenched from the melt and DFT then relaxed. One cell's values scatter about the glass's. Springs kept the hot anions from pairing. So fast a quench leaves more disorder than a real glass has, and the composition may really crystallise or unmix. VASP then calculated the cells in r²SCAN+rVV10 at one k-point, without spin. A cell counts as relaxed if no force is over 0.15 eV/Å. A learned potential proposes how the ions follow a strain or a field, and directions in which it slides are pinned. That can leave one cell's modulus a fifth too high. The moduli are Voigt's averages, an upper bound. Neighbours are counted within 1.32 times the cation's usual distance to its three nearest anions, and their means are over the cations. The mean bond length averages each kind of bond's median. The formation energy is from the elements' crystals and molecules, whose runs had their own cutoff and k-meshes, with no correction. The electrons' responses are plain r²SCAN's. ε∞ is from our DFT code, by perturbation theory on a 3×3×3 mesh, with the cells as VASP had relaxed them. The ions' part of κ is VASP's, with Born charges from a finite field at one k-point. The spectrum is VASP's, of independent electrons on a 3×3×3 mesh, with the empty bands raised by HSE06's shift. Tauc's line is fitted where α is 30,000 to 200,000 per cm, and no gap is given where it ends well below the cells' lowest transitions. The index is at 633 nm, from our DFT code's ε∞, with that spectrum's dispersion.", "check_against_measurements": {"summary": "Against measurements on dense films and bulk glasses of oxides and oxynitrides, this method's mean error, and its root-mean-square error in a change, were: density 1% low and 5% (45 cases); Young's modulus 18% low and 21% (29 cases); index 1% high and 3% (34 cases); dielectric constant κ 3% low and 37% (76 cases); Tauc gap 13% low and 23% (31 cases, and 1 with no value). Over amorphous materials of all sorts, they were 1% high and 2% for 50 bond lengths, and 1% high and 13% for 53 coordination numbers. No formation energy or thermal conductivity was compared. Those cases had ε∞ from VASP's finite field at one k-point, so the index and κ with our DFT code's ε∞ haven't been compared with measurements.", "properties": {"density": {"bar": "met", "least_change_taken_as_resolved": "12%"}, "Young's modulus": {"bar": "missed, with an error in a change of 21% (23% among films), against a bar of 11% and 64% for predicting no change", "least_change_taken_as_resolved": "26%"}, "refractive index": {"bar": "missed, with an error in a change of 4.1% among films, against a bar of 3.5% and 19% for predicting no change", "least_change_taken_as_resolved": "7%"}, "dielectric constant κ": {"bar": "missed, with an error in a change of 37% (45% among films), against a bar of 15% and 90% for predicting no change", "least_change_taken_as_resolved": "57%"}, "mean bond length": {"bar": "missed, with an error in a change of 2.7% among films, against a bar of 2% and 22% for predicting no change", "least_change_taken_as_resolved": "4%"}, "mean coordination number": {"bar": "missed, with an error in a change of 13% (15% among films), against a bar of 10% and 69% for predicting no change", "least_change_taken_as_resolved": "17%"}}}, "atoms_in_the_cell": {"Ga": 5, "In": 5, "Mg": 10, "O": 54, "Zn": 29}, "density_g_per_cm3": 5.087, "youngs_modulus_gpa": 96.479, "mean_coordination": 4.286, "mean_bond_length_angstrom": 1.991, "formation_energy_ev_per_atom": -1.867, "static_dielectric_constant": 10.725, "refractive_index": 2.007, "bulk_modulus_gpa": 95.969, "shear_modulus_gpa": 36.204, "electronic_dielectric_constant": 3.831, "hse06_gap_between_levels_at_gamma_ev": 2.577, "failures": [], "structure_from_the_learned_potential": {"cubic_cell_side_angstrom": 10.882, "positions_angstrom": {"Ga": [[4.96, 2.045, 3.713], [10.471, 0.919, 4.848], [3.232, 7.54, 2.138], [10.244, 3.782, 3.608], [7.17, 4.647, 3.072]], "In": [[8.846, 0.17, 7.91], [3.667, 5.838, 5.205], [7.747, 10.601, 4.661], [4.462, 4.215, 8.452], [7.957, 8.837, 1.873]], "Mg": [[5.378, 9.81, 8.924], [8.34, 1.715, 1.884], [0.518, 2.356, 0.651], [5.814, 6.911, 1.809], [0.008, 8.787, 6.092], [3.341, 7.39, 9.94], [5.733, 7.791, 4.471], [5.084, 10.358, 2.175], [8.922, 7.049, 4.322], [5.37, 3.387, 1.043]], "O": [[2.909, 5.601, 9.185], [0.624, 3.633, 10.071], [6.005, 5.476, 9.15], [6.286, 5.0, 1.49], [3.408, 3.805, 1.065], [9.851, 10.516, 6.066], [0.681, 3.181, 2.442], [10.373, 7.122, 10.003], [5.543, 6.334, 6.113], [10.199, 5.524, 4.284], [9.419, 7.436, 6.23], [4.267, 7.23, 0.694], [4.315, 6.716, 3.427], [10.15, 9.111, 1.317], [6.053, 3.327, 7.413], [7.656, 1.142, 6.288], [2.1, 4.735, 4.277], [1.947, 0.996, 0.95], [0.979, 0.18, 3.875], [6.986, 2.52, 0.261], [7.092, 8.262, 8.549], [4.634, 10.606, 10.787], [7.649, 10.767, 1.173], [1.561, 1.998, 7.007], [1.843, 8.568, 10.559], [8.625, 4.625, 9.771], [0.714, 8.412, 4.277], [4.219, 8.266, 8.426], [3.766, 8.975, 5.284], [6.631, 9.153, 5.709], [9.601, 9.725, 9.345], [1.593, 6.592, 2.089], [8.196, 4.577, 6.391], [7.542, 7.358, 0.495], [1.222, 9.197, 7.518], [6.945, 0.284, 8.919], [4.571, 0.258, 7.47], [3.219, 2.024, 4.243], [9.143, 0.766, 3.506], [9.695, 1.597, 0.416], [0.116, 4.84, 7.681], [8.598, 3.539, 2.787], [9.398, 2.184, 8.26], [8.807, 8.901, 3.77], [5.715, 0.399, 4.133], [3.172, 9.428, 2.368], [6.035, 8.721, 2.679], [7.226, 6.352, 3.721], [3.596, 2.528, 9.405], [2.051, 6.839, 6.124], [3.355, 4.313, 6.688], [10.393, 2.735, 5.179], [5.908, 3.62, 4.09], [4.921, 1.605, 1.892]], "Zn": [[8.768, 2.731, 6.364], [0.362, 2.895, 8.175], [2.234, 3.112, 5.539], [9.545, 10.611, 0.196], [8.618, 2.674, 10.065], [0.463, 7.613, 0.81], [1.974, 1.544, 2.856], [3.077, 1.347, 7.834], [7.83, 8.199, 6.834], [10.462, 5.268, 9.57], [5.635, 7.029, 7.986], [8.561, 7.984, 9.804], [0.475, 8.733, 9.143], [6.146, 1.438, 7.536], [6.43, 0.71, 10.769], [6.293, 4.53, 5.79], [2.899, 8.487, 6.984], [1.056, 6.503, 4.187], [2.262, 4.544, 2.381], [7.508, 4.499, 8.216], [10.567, 9.644, 3.124], [4.963, 10.37, 5.726], [3.682, 1.544, 0.224], [2.432, 4.157, 10.375], [2.333, 9.56, 4.176], [7.242, 5.529, 10.772], [9.899, 5.534, 6.322], [2.608, 10.049, 0.57], [1.886, 5.55, 7.523]]}}, "structure_relaxed_by_dft": {"cubic_cell_side_angstrom": 10.862, "positions_angstrom": {"Ga": [[4.956, 2.036, 3.721], [10.474, 0.919, 4.858], [3.223, 7.529, 2.132], [10.229, 3.774, 3.593], [7.16, 4.645, 3.068]], "In": [[8.819, 0.16, 7.888], [3.64, 5.837, 5.202], [7.741, 10.58, 4.648], [4.454, 4.202, 8.431], [7.938, 8.826, 1.882]], "Mg": [[5.36, 9.798, 8.911], [8.323, 1.704, 1.886], [0.511, 2.343, 0.651], [5.808, 6.896, 1.825], [0.033, 8.769, 6.087], [3.338, 7.374, 9.925], [5.699, 7.79, 4.474], [5.069, 10.342, 2.17], [8.895, 7.042, 4.326], [5.36, 3.38, 1.054]], "O": [[2.908, 5.593, 9.174], [0.623, 3.617, 10.053], [5.987, 5.466, 9.128], [6.267, 4.995, 1.487], [3.409, 3.785, 1.064], [9.832, 10.485, 6.058], [0.691, 3.168, 2.432], [10.362, 7.108, 9.964], [5.518, 6.327, 6.097], [10.168, 5.524, 4.254], [9.426, 7.422, 6.221], [4.272, 7.208, 0.69], [4.302, 6.693, 3.423], [10.126, 9.094, 1.317], [6.048, 3.321, 7.4], [7.635, 1.137, 6.265], [2.084, 4.732, 4.269], [1.937, 0.993, 0.938], [1.002, 0.18, 3.879], [6.954, 2.518, 0.256], [7.079, 8.248, 8.542], [4.619, 10.579, 10.765], [7.626, 10.751, 1.184], [1.533, 1.968, 6.987], [1.841, 8.547, 10.535], [8.604, 4.616, 9.754], [0.724, 8.404, 4.268], [4.209, 8.255, 8.419], [3.785, 8.928, 5.261], [6.633, 9.125, 5.699], [9.588, 9.707, 9.319], [1.583, 6.571, 2.076], [8.179, 4.581, 6.367], [7.54, 7.34, 0.511], [1.242, 9.25, 7.498], [6.929, 0.271, 8.897], [4.559, 0.245, 7.454], [3.21, 2.02, 4.251], [9.147, 0.767, 3.498], [9.666, 1.594, 0.422], [0.115, 4.811, 7.663], [8.581, 3.525, 2.77], [9.364, 2.171, 8.244], [8.797, 8.885, 3.767], [5.714, 0.384, 4.124], [3.171, 9.419, 2.364], [6.015, 8.71, 2.684], [7.204, 6.359, 3.704], [3.588, 2.519, 9.375], [2.03, 6.842, 6.131], [3.344, 4.304, 6.671], [10.381, 2.744, 5.178], [5.891, 3.624, 4.082], [4.911, 1.595, 1.892]], "Zn": [[8.741, 2.732, 6.347], [0.349, 2.873, 8.168], [2.203, 3.109, 5.531], [9.528, 10.59, 0.19], [8.588, 2.664, 10.044], [0.455, 7.595, 0.8], [1.989, 1.54, 2.844], [3.058, 1.322, 7.809], [7.835, 8.183, 6.831], [10.441, 5.25, 9.549], [5.625, 7.022, 7.969], [8.549, 7.964, 9.789], [0.486, 8.73, 9.112], [6.129, 1.434, 7.519], [6.414, 0.7, 10.743], [6.277, 4.528, 5.782], [2.905, 8.488, 6.976], [1.044, 6.499, 4.166], [2.261, 4.536, 2.376], [7.497, 4.501, 8.194], [10.553, 9.641, 3.121], [4.968, 10.335, 5.72], [3.682, 1.549, 0.22], [2.426, 4.15, 10.36], [2.344, 9.549, 4.177], [7.218, 5.521, 10.75], [9.903, 5.515, 6.295], [2.598, 10.033, 0.564], [1.874, 5.54, 7.52]]}}, "run_times": ["r²SCAN response to a field in our DFT code, 4 runs (96 to 103 atoms): 24 to 29 s each on one H100."]}